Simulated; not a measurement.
{"material": "amorphous SiO₂/largely crystalline HfO₂ with an oxide layer of Sr, at 10.9×10¹⁴ cations/cm²", "family": "thinner and thicker dipole layers between amorphous silica and largely crystalline hafnia", "design": {"dopant": "Sr", "codopant": null, "share": 50, "cations": 12}, "added_cations_1e14_per_cm2": {"Sr": 10.88}, "method": "Learned potentials made this structure. NEP89 quenched the two films, and PET-MAD relaxed them, and then, with every mass set to 25 u, melted the middle of the stack at 5000 K, held it at 3200 K for 4.5 ps, cooled it to 1400 K in 9 ps and then to 100 K, and relaxed it. r²SCAN at 500 eV (PAW, Γ point, dipole correction) then relaxed it for up to 12 steps, towards 0.12 eV/Å. Atoms tagged 0 stayed where the potentials put them, and those tagged 2 moved as one body. The undoped stacks' and crystalline oxides' values were calculated beforehand in the DFT code, with the same PAW files. A threshold shift is the vacuum step of a blank, which is the same stack with a layer of HfO₂, less this stack's. The blank's layer has as many cations as this one. What HSE06 adds to the blank is taken from a blank with eight. No cell was tested for whether bonds still join the silica to the hafnia.", "check_against_measurements": "At this dose the method failed its check. With La, Al and Y, mean shifts from the blank were 0.37 V off, where predicting no shift gives 0.29, though the three came out in the measured order. From the stack with no layer, which wasn't the check's zero, they were 0.20 V off. The measured values were interpolated or scaled from other doses, and the other elements and quantities are unchecked at this one. Measured with Sr alone, in other stacks: the most negative of five caps of unknown dose (Kirsch et al., Applied Physics Letters, 2008), whose shifts were 0.25 to 0.6 V in size (Sivasubramani et al., VLSI Symposium 2007).", "limits": "There is no silicon channel, gate metal or fixed charge, and the layer was put at the interface by hand. The potentials have no explicit long-range electrostatics. PET-MAD's energies favour large dipoles more than r²SCAN's do, so it probably exaggerates differences between layers. The slab's free faces can set its gap. The melt's height is fixed by an assumed volume for each oxide, which the added thickness mostly repeats.", "note": "This is one small glass. Its step scatters from glass to glass by 0.6 to 1.2 V, depending on the layer, so only the mean of many is a prediction. A state's shares are as the DFT code divides it among the atoms, and another division would give other shares.", "zero_of_the_shifts": "The blank only adds HfO₂ to HfO₂, which should shift nothing, yet its vacuum step lies 0.41 ± 0.05 V from that of the stack with no layer, for an unknown cause. So the zero of these shifts is unsure by about that much, and those from the blank were mostly more negative than the measured ones.", "threshold_shift_of_all_cells_V": {"mean": -1.608, "standard_error": 0.092, "cells": 128, "mean_from_the_stack_with_no_layer": -1.198}, "r2SCAN": {"vacuum_step_hafnia_less_silica_eV": -1.422, "slab_gap_eV": 3.457, "highest_filled_state_shares": {"O": 0.9, "Si": 0.01, "Hf": 0.0, "Sr": 0.09}, "lowest_empty_state_shares": {"O": 0.39, "Si": 0.0, "Hf": 0.61, "Sr": 0.0}, "threshold_shift_V": -0.265, "largest_force_left_eV_per_angstrom": 0.113, "dopants": {"Sr": {"effective_coordination_number": 4.73, "oxygen_bond_angstrom": 2.498, "share_of_its_oxygens_on_Si": 0.62, "share_of_its_oxygens_on_Hf": 0.44}}, "Si_O_Si_bridges": 38, "oxygens_on_one_Si": 20, "O_O_bonds": 0}, "structure_from_the_learned_potentials": {"cell_angstrom": [10.5, 10.5, 31.0], "elements": "O O O O O Si O Si O O O O Si O Si O Si O Si O O O O Si O Si Si Si O Si O O O Si O Si Si O Si Si O O Si O O Si O Si O O O O O O O Si Si O O O O Si O O O O O O Si O O Si O Hf O O O O Hf Hf O O Hf O O Hf O O Hf O Hf O O O O O Hf O Hf O O O O O O O Hf O O O Hf Hf Hf O O Hf O Hf Hf O O O Hf Hf Hf O O O O O O Hf Hf Hf O O Hf O O O O O O Hf Sr O O Sr Sr Sr Sr O O Sr Sr O O Sr O O O Sr Sr O Sr Sr O O", "tags": "000101110101011001100000000101101110000000101101110011000101111110111101122221211211221121212222121122221221211221121212221111222112111211111212111111111111111111111111", "positions_angstrom": [[1.98, 3.914, 8.194], [7.871, 2.614, 8.312], [5.545, 5.747, 6.816], [4.982, 8.11, 10.631], [4.013, 0.08, 6.236], [0.218, 7.735, 18.21], [4.025, 4.769, 11.15], [1.544, 6.306, 15.076], [9.98, 6.447, 5.434], [3.967, 10.461, 10.96], [4.756, 4.007, 8.584], [5.86, 2.909, 10.72], [0.583, 4.335, 8.924], [7.16, 9.497, 10.142], [7.303, 0.755, 17.0], [0.914, 9.46, 9.174], [7.845, 2.907, 6.697], [2.454, 4.985, 15.478], [2.883, 0.857, 10.123], [8.814, 4.104, 6.176], [8.344, 1.584, 5.862], [6.611, 7.559, 8.493], [1.002, 4.284, 5.78], [5.262, 9.753, 6.852], [1.362, 9.98, 6.66], [8.335, 0.04, 6.384], [10.143, 5.045, 6.275], [0.67, 9.546, 10.749], [5.351, 8.254, 6.228], [2.348, 3.311, 15.596], [3.303, 8.358, 12.688], [2.798, 0.661, 8.488], [1.24, 8.123, 11.275], [8.255, 10.36, 11.005], [1.472, 6.645, 18.183], [9.176, 7.733, 6.073], [5.084, 4.227, 7.014], [10.095, 8.07, 7.369], [2.203, 3.553, 6.606], [0.196, 9.522, 7.725], [6.27, 3.27, 6.446], [4.989, 9.603, 8.439], [6.97, 3.951, 11.397], [9.394, 0.018, 7.639], [8.842, 0.986, 10.044], [4.477, 3.617, 10.159], [2.123, 1.965, 6.301], [4.45, 9.153, 11.838], [7.919, 0.338, 12.467], [6.926, 6.037, 15.534], [6.756, 10.362, 6.723], [8.835, 9.25, 5.455], [1.344, 2.777, 16.752], [2.05, 2.719, 14.145], [10.26, 2.956, 9.096], [2.582, 0.539, 6.888], [6.294, 7.138, 6.946], [1.492, 0.462, 10.972], [7.734, 7.048, 6.265], [5.655, 9.375, 12.819], [8.446, 3.404, 10.885], [1.709, 8.011, 12.854], [9.589, 9.369, 11.123], [2.303, 7.652, 15.477], [0.766, 9.068, 13.607], [10.331, 5.324, 7.877], [3.282, 2.421, 10.354], [0.622, 5.056, 10.338], [8.821, 2.506, 9.603], [6.907, 5.447, 10.837], [3.7, 4.014, 6.198], [5.925, 8.707, 9.45], [0.064, 5.379, 20.041], [1.835, 7.39, 24.038], [5.332, 0.707, 25.566], [0.084, 1.02, 23.739], [5.331, 3.514, 25.504], [3.52, 5.109, 19.81], [8.835, 2.14, 24.033], [5.581, 1.28, 20.103], [0.042, 5.957, 15.542], [1.832, 0.707, 25.561], [3.558, 3.62, 21.345], [8.551, 1.275, 17.888], [5.336, 8.767, 25.512], [5.336, 7.391, 24.042], [3.548, 7.691, 19.93], [5.071, 10.06, 21.042], [3.585, 10.056, 25.137], [1.817, 7.617, 21.93], [0.086, 10.058, 25.135], [8.831, 7.964, 21.808], [3.584, 1.022, 23.746], [8.835, 5.955, 25.563], [5.33, 5.954, 25.566], [7.088, 8.799, 23.561], [4.47, 1.135, 16.689], [0.084, 6.274, 23.744], [8.822, 1.528, 19.879], [5.343, 7.618, 21.89], [1.833, 5.954, 25.559], [3.584, 6.274, 23.743], [1.831, 3.514, 25.498], [7.084, 6.275, 23.75], [3.884, 2.286, 19.762], [3.578, 3.544, 23.548], [0.082, 4.803, 25.128], [10.091, 0.09, 20.353], [0.084, 8.794, 23.558], [8.812, 5.051, 21.759], [0.122, 3.796, 21.446], [3.58, 4.804, 25.13], [5.333, 2.14, 24.037], [8.846, 2.456, 21.844], [5.311, 4.85, 21.531], [7.086, 10.057, 25.142], [5.391, 2.323, 21.907], [1.833, 2.139, 24.03], [6.922, 8.986, 21.432], [1.838, 8.765, 25.507], [8.833, 3.516, 25.502], [0.079, 3.545, 23.545], [1.92, 6.307, 20.263], [5.302, 6.336, 20.019], [0.295, 9.188, 21.472], [3.874, 2.991, 16.194], [7.082, 3.548, 23.551], [7.084, 1.025, 23.752], [8.836, 8.766, 25.515], [5.266, 6.541, 18.053], [7.423, 0.223, 20.672], [7.082, 4.805, 25.134], [7.109, 3.908, 21.45], [3.544, 8.899, 21.506], [10.365, 2.835, 19.652], [8.839, 0.708, 25.563], [8.795, 6.495, 20.278], [1.801, 2.444, 21.834], [7.184, 5.328, 19.832], [7.054, 7.827, 19.851], [3.122, 0.056, 17.627], [3.593, 8.798, 23.556], [2.046, 10.113, 21.176], [8.836, 7.393, 24.043], [0.077, 4.553, 17.651], [5.999, 0.485, 18.104], [1.544, 6.435, 13.356], [1.683, 10.247, 15.49], [8.754, 9.011, 13.882], [5.862, 6.522, 12.725], [9.064, 6.586, 10.611], [0.246, 7.946, 19.9], [4.172, 0.289, 15.053], [7.243, 7.736, 17.182], [5.7, 4.513, 16.764], [1.892, 4.899, 21.705], [9.288, 6.894, 18.196], [1.998, 4.14, 12.154], [6.849, 3.853, 13.002], [7.028, 2.686, 19.811], [7.602, 9.943, 16.112], [3.406, 8.071, 17.484], [1.701, 1.182, 19.23], [6.514, 1.905, 16.115], [8.618, 5.181, 14.225], [5.941, 1.253, 13.533], [0.448, 9.039, 17.373], [8.313, 6.998, 12.813]]}, "structure_after_r2SCAN": {"cell_angstrom": [10.5, 10.5, 31.0], "elements": "O O O O O Si O Si O O O O Si O Si O Si O Si O O O O Si O Si Si Si O Si O O O Si O Si Si O Si Si O O Si O O Si O Si O O O O O O O Si Si O O O O Si O O O O O O Si O O Si O Hf O O O O Hf Hf O O Hf O O Hf O O Hf O Hf O O O O O Hf O Hf O O O O O O O Hf O O O Hf Hf Hf O O Hf O Hf Hf O O O Hf Hf Hf O O O O O O Hf Hf Hf O O Hf O O O O O O Hf Sr O O Sr Sr Sr Sr O O Sr Sr O O Sr O O O Sr Sr O Sr Sr O O", "tags": "000101110101011001100000000101101110000000101101110011000101111110111101122221211211221121212222121122221221211221121212221111222112111211111212111111111111111111111111", "positions_angstrom": [[1.98, 3.914, 8.194], [7.871, 2.614, 8.312], [5.545, 5.747, 6.816], [5.006, 8.155, 10.628], [4.013, 0.08, 6.236], [0.295, 8.129, 17.976], [4.01, 4.817, 11.132], [1.638, 6.409, 14.926], [9.98, 6.447, 5.434], [4.029, 10.539, 10.953], [4.756, 4.007, 8.584], [5.866, 2.989, 10.758], [0.583, 4.335, 8.924], [7.203, 9.493, 10.121], [7.429, 1.136, 16.859], [0.914, 9.46, 9.174], [7.845, 2.907, 6.697], [2.615, 5.097, 15.218], [2.914, 0.894, 10.109], [8.814, 4.104, 6.176], [8.344, 1.584, 5.862], [6.611, 7.559, 8.493], [1.002, 4.284, 5.78], [5.262, 9.753, 6.852], [1.362, 9.98, 6.66], [8.335, 0.04, 6.384], [10.143, 5.045, 6.275], [0.717, 9.578, 10.744], [5.351, 8.254, 6.228], [2.332, 3.472, 15.556], [3.37, 8.477, 12.69], [2.798, 0.661, 8.488], [1.341, 8.167, 11.227], [8.307, 10.353, 10.977], [1.52, 7.006, 17.989], [9.176, 7.733, 6.073], [5.084, 4.227, 7.014], [10.095, 8.07, 7.369], [2.203, 3.553, 6.606], [0.196, 9.522, 7.725], [6.27, 3.27, 6.446], [4.989, 9.603, 8.439], [7.0, 4.045, 11.38], [9.394, 0.018, 7.639], [8.872, 0.986, 10.018], [4.478, 3.659, 10.16], [2.123, 1.965, 6.301], [4.519, 9.229, 11.82], [8.015, 0.363, 12.439], [6.882, 6.405, 15.276], [6.756, 10.362, 6.723], [8.835, 9.25, 5.455], [1.38, 3.179, 16.817], [1.908, 2.694, 14.217], [10.26, 2.956, 9.096], [2.582, 0.539, 6.888], [6.294, 7.138, 6.946], [1.529, 0.497, 10.961], [7.734, 7.048, 6.265], [5.754, 9.425, 12.771], [8.438, 3.404, 10.878], [1.788, 8.111, 12.807], [9.636, 9.367, 11.102], [2.416, 7.748, 15.275], [0.843, 9.217, 13.493], [10.331, 5.324, 7.877], [3.295, 2.459, 10.343], [0.638, 5.06, 10.336], [8.822, 2.51, 9.599], [6.986, 5.531, 10.804], [3.7, 4.014, 6.198], [5.948, 8.72, 9.436], [0.114, 5.867, 19.896], [1.908, 7.909, 23.845], [5.405, 1.226, 25.373], [0.157, 1.54, 23.546], [5.404, 4.033, 25.311], [3.592, 5.57, 19.617], [8.908, 2.659, 23.84], [5.658, 1.766, 19.93], [0.159, 6.033, 15.431], [1.905, 1.226, 25.368], [3.628, 4.1, 21.152], [8.656, 1.76, 17.709], [5.409, 9.286, 25.319], [5.408, 7.91, 23.85], [3.612, 8.16, 19.724], [5.147, 10.535, 20.843], [3.658, 10.575, 24.944], [1.886, 8.102, 21.73], [0.159, 10.577, 24.942], [8.911, 8.46, 21.602], [3.657, 1.541, 23.553], [8.908, 6.474, 25.37], [5.403, 6.473, 25.373], [7.161, 9.318, 23.368], [4.624, 1.361, 16.508], [0.157, 6.793, 23.551], [8.894, 1.992, 19.715], [5.408, 8.104, 21.695], [1.906, 6.473, 25.366], [3.657, 6.793, 23.55], [1.904, 4.034, 25.306], [7.157, 6.794, 23.558], [3.962, 2.759, 19.585], [3.651, 4.063, 23.356], [0.155, 5.322, 24.935], [10.161, 0.543, 20.132], [0.157, 9.314, 23.365], [8.862, 5.559, 21.593], [0.19, 4.289, 21.276], [3.653, 5.323, 24.937], [5.406, 2.659, 23.844], [8.912, 2.956, 21.664], [5.377, 5.344, 21.345], [7.158, 10.576, 24.949], [5.472, 2.822, 21.717], [1.906, 2.658, 23.837], [6.987, 9.466, 21.232], [1.91, 9.284, 25.314], [8.906, 4.035, 25.309], [0.152, 4.064, 23.352], [1.99, 6.777, 20.064], [5.355, 6.803, 19.834], [0.374, 9.653, 21.249], [3.873, 3.125, 16.049], [7.155, 4.067, 23.358], [7.157, 1.544, 23.559], [8.909, 9.286, 25.322], [5.274, 6.972, 17.856], [7.502, 0.724, 20.553], [7.155, 5.324, 24.942], [7.176, 4.396, 21.255], [3.611, 9.381, 21.3], [10.431, 3.298, 19.513], [8.912, 1.227, 25.37], [8.851, 6.979, 20.102], [1.874, 2.938, 21.661], [7.253, 5.814, 19.651], [7.113, 8.311, 19.644], [3.209, 0.429, 17.476], [3.666, 9.317, 23.363], [2.12, 10.586, 20.955], [8.908, 7.912, 23.85], [-0.014, 4.903, 17.595], [6.137, 0.876, 17.984], [1.559, 6.527, 13.234], [1.793, 10.671, 15.154], [8.887, 9.094, 13.869], [6.058, 6.728, 12.731], [9.17, 6.663, 10.543], [0.351, 8.433, 19.648], [4.303, 0.431, 14.909], [7.244, 8.088, 17.004], [5.354, 5.05, 16.398], [1.97, 5.389, 21.516], [9.347, 7.325, 17.994], [2.01, 4.218, 12.147], [6.9, 3.971, 12.989], [7.11, 3.164, 19.622], [7.739, 10.282, 16.04], [3.396, 8.493, 17.253], [1.781, 1.673, 18.983], [6.6, 2.19, 15.898], [8.653, 5.284, 14.197], [6.077, 1.377, 13.39], [0.579, 9.362, 17.048], [8.489, 7.078, 12.752]]}, "run_times": ["melt and quench of 2 cells with the learned potential PET-MAD, 64 runs (168 atoms): 3,206 to 5,577 s each on 4 vCPUs (AMD EPYC, Intel Xeon).", "r²SCAN relaxation, 128 runs (168 atoms): 98 to 1,326 s each on 16 vCPUs (AMD EPYC, Intel Xeon).", "HSE06 single point, 4 runs (168 atoms): 426 to 1,154 s each on 16 vCPUs (AMD EPYC, Intel Xeon)."]}